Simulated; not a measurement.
{"material": "amorphous Sc₀.₈Sm₀.₂O₀.₉₁N₀.₃₉ on 4H-SiC", "family": "amorphous insulators on GaN and silicon carbide", "design": {"channel": "4H-SiC", "host": "Sc", "guest": "Sm", "share": 0.2, "nitrogen": 0.3}, "what": "one cell of amorphous Sc₀.₈Sm₀.₂O₀.₉₁N₀.₃₉", "formula": "Sc37Sm9N18O42", "method": "Quenched from the melt with the learned potential PET-MAD, which also gave the vibrations, and relaxed with its cell in r²SCAN (our DFT code). The gap with vibrations is from one snapshot, so its difference from the gap at rest is noisy. A gap is at Γ. It passes over one filled level for every 20 anions, and up to as many empty ones that are spread over fewer than ten atoms. The optical permittivity is from r²SCAN in VASP.", "check_against_measurements": {"summary": "Barriers for holes were compared with 18 photoemission values from three groups, mostly of simple oxides on GaN. A change of insulator within one group's values was 0.63 eV off, against 1.03 eV for predicting no change, but among the metal oxides alone it was hardly better than predicting no change. Barriers for electrons failed the same check (1.6 eV off, no better than no change), and oxynitrides, the interface's own dipole and the other properties are unchecked.", "properties": {"barrier for holes": {"bar": "missed, with an error in a change of 0.63 eV, where 0.5 was allowed and predicting no change gives 1.03", "least_change_taken_as_resolved": "0.65 eV"}}, "failed": {"barrier for electrons": "an error in a change of 1.63 eV, against a bar of 0.50 and 1.60 for predicting no change"}}, "known_limit": "Against 12 measured cases on GaN and SiC, ten of this method's conduction edges were within about 0.8 eV, as often high as low. MgO's was about 3 eV too low, and that of an oxide of Al and Ti 1.5 eV too high. So a change in the barrier for electrons between insulators was no better than predicting none. Where our DFT code holds a lanthanide's 4f shell in the core, it uses pslibrary's PAW files with an added f projector. That projector was set by agreement with VASP, so a repeat in VASP isn't wholly independent.", "caveats": ["The learned potential treated Sm as Y. DFT has Sm with its 4f shell in the core, so the edges leave out any 4f levels.", "By our own rule, a cell is partly crystallised if its cations' strongest Bragg peak is over half a perfect crystal's. Glassy ones have 0.15 to 0.4 of it, and some lie between.", "The hybrid's gaps of these glasses can miss those of real films by about 2 eV either way. Silica's is 9.9 eV against a measured 8.9 (Afanas'ev and Stesmans, 2000), and MgO's barriers on GaN are 2.3 eV for holes and 0.1 for electrons, against a measured 1.2 and 2.8 (Supardan and colleagues, 2019)."], "quench_ps": 13.8, "partly_crystallised": true, "gap_ev": {"r2scan": 2.779, "hse06": 3.607, "dielectric_dependent_pbe0": 3.961, "dielectric_dependent_pbe0_with_vibrations": 3.643}, "cations": {"Sc": {"anions_around": 5.595, "median_bond_angstrom": 2.136}, "Sm": {"anions_around": 6.667, "median_bond_angstrom": 2.404}}, "largest_force_left_ev_angstrom": 0.043, "structure_from_learned_potential": {"lattice_angstrom": [[11.186, 0.0, 0.0], [0.0, 11.186, 0.0], [0.0, 0.0, 11.186]], "sites_fractional": [["Sc", 0.3063, 0.9617, 0.5426], ["Sc", 0.9, 0.2859, 0.1252], ["Sc", 0.7305, 0.7168, 0.0928], ["Sm", 0.1341, 0.7848, 0.6698], ["N", 0.3585, 0.6135, 0.8577], ["Sc", 0.8454, 0.1183, 0.3535], ["Sm", 0.6069, 0.4286, 0.0813], ["Sc", 0.646, 0.0877, 0.1516], ["N", 0.7242, 0.6305, 0.4809], ["O", 0.5985, 0.0969, 0.9523], ["O", 0.8888, 0.9325, 0.3205], ["Sc", 0.0717, 0.9108, 0.3677], ["N", 0.3348, 0.4166, 0.6403], ["Sc", 0.145, 0.4461, 0.5932], ["N", 0.832, 0.3062, 0.3561], ["O", 0.1526, 0.5729, 0.0761], ["O", 0.5796, 0.2541, 0.1544], ["O", 0.125, 0.5815, 0.7061], ["O", 0.7075, 0.89, 0.5194], ["Sc", 0.4002, 0.2409, 0.6211], ["Sm", 0.4905, 0.8469, 0.1353], ["Sc", 0.4408, 0.0109, 0.8101], ["N", 0.2441, 0.0126, 0.3619], ["N", 0.2099, 0.5689, 0.4722], ["O", 0.4719, 0.0342, 0.1728], ["Sc", 0.1511, 0.1186, 0.2365], ["Sc", 0.9525, 0.5715, 0.109], ["Sc", 0.3579, 0.6044, 0.6424], ["O", 0.0858, 0.9363, 0.5443], ["Sc", 0.6292, 0.5093, 0.5892], ["Sc", 0.0206, 0.3311, 0.3699], ["N", 0.3315, 0.7709, 0.5476], ["N", 0.8127, 0.6545, 0.2422], ["N", 0.2912, 0.9125, 0.7391], ["N", 0.0195, 0.0687, 0.733], ["O", 0.638, 0.4521, 0.2868], ["Sc", 0.829, 0.3031, 0.5753], ["O", 0.8199, 0.2631, 0.7533], ["O", 0.3238, 0.7735, 0.0706], ["Sc", 0.931, 0.768, 0.8905], ["Sc", 0.5324, 0.5947, 0.2914], ["O", 0.5427, 0.6454, 0.6868], ["O", 0.4732, 0.9814, 0.4683], ["O", 0.8319, 0.1192, 0.1584], ["Sc", 0.6237, 0.2928, 0.3707], ["Sc", 0.349, 0.433, 0.424], ["O", 0.618, 0.4109, 0.879], ["Sc", 0.8741, 0.6271, 0.595], ["O", 0.9593, 0.5732, 0.9156], ["N", 0.6446, 0.3229, 0.5576], ["Sc", 0.5616, 0.6827, 0.866], ["O", 0.82, 0.1148, 0.5336], ["O", 0.9543, 0.5026, 0.4891], ["O", 0.9595, 0.7476, 0.4645], ["O", 0.029, 0.3017, 0.5601], ["Sc", 0.6305, 0.0555, 0.5218], ["Sc", 0.4031, 0.0974, 0.3292], ["O", 0.8852, 0.9517, 0.9457], ["Sm", 0.8333, 0.4259, 0.8664], ["O", 0.1473, 0.7541, 0.2991], ["N", 0.375, 0.3989, 0.0231], ["Sm", 0.8764, 0.949, 0.6324], ["Sm", 0.1366, 0.7944, 0.101], ["Sc", 0.8063, 0.5033, 0.3465], ["O", 0.3125, 0.0601, 0.933], ["Sc", 0.0561, 0.6134, 0.3831], ["Sc", 0.3195, 0.7986, 0.885], ["N", 0.5099, 0.8547, 0.8895], ["Sm", 0.6348, 0.2115, 0.785], ["O", 0.7921, 0.4981, 0.6855], ["O", 0.9303, 0.2667, 0.9561], ["O", 0.0721, 0.9688, 0.1666], ["Sc", 0.3057, 0.6984, 0.3798], ["O", 0.0685, 0.2799, 0.1799], ["Sc", 0.0879, 0.1302, 0.5625], ["Sc", 0.2366, 0.3805, 0.183], ["O", 0.7384, 0.7383, 0.9045], ["Sc", 0.8998, 0.1198, 0.8515], ["N", 0.6943, 0.8971, 0.1126], ["Sc", 0.143, 0.5883, 0.8875], ["O", 0.8118, 0.4457, 0.073], ["N", 0.363, 0.526, 0.2543], ["O", 0.7521, 0.0264, 0.769], ["Sc", 0.8867, 0.943, 0.129], ["O", 0.9397, 0.7573, 0.0768], ["O", 0.0287, 0.1349, 0.3761], ["Sc", 0.4188, 0.4196, 0.8459], ["O", 0.2019, 0.3491, 0.3635], ["O", 0.439, 0.2578, 0.4254], ["O", 0.5296, 0.0934, 0.6682], ["N", 0.1271, 0.7689, 0.8885], ["Sm", 0.4168, 0.1925, 0.0326], ["O", 0.6528, 0.1106, 0.3448], ["N", 0.5553, 0.6345, 0.0864], ["Sc", 0.6901, 0.9297, 0.9169], ["O", 0.3022, 0.2081, 0.191], ["O", 0.4743, 0.5694, 0.4751], ["Sc", 0.802, 0.778, 0.3784], ["O", 0.4365, 0.2439, 0.8139], ["O", 0.9935, 0.4889, 0.2626], ["N", 0.2559, 0.133, 0.6302], ["Sc", 0.1941, 0.0606, 0.7922], ["O", 0.4825, 0.7661, 0.3213], ["Sm", 0.5394, 0.7774, 0.5177], ["Sc", 0.361, 0.5831, 0.0683], ["O", 0.9276, 0.7711, 0.7075]]}, "structure_after_r2scan": {"lattice_angstrom": [[11.344, 0.106, -0.151], [0.106, 11.3, 0.046], [-0.151, 0.046, 11.165]], "sites_fractional": [["Sc", 0.3077, 0.9621, 0.5421], ["Sc", 0.8859, 0.2821, 0.1364], ["Sc", 0.7372, 0.7155, 0.1038], ["Sm", 0.1381, 0.7627, 0.6433], ["N", 0.3386, 0.6063, 0.836], ["Sc", 0.8458, 0.1178, 0.3572], ["Sm", 0.6103, 0.4315, 0.076], ["Sc", 0.6424, 0.0859, 0.158], ["N", 0.7277, 0.632, 0.4836], ["O", 0.5964, 0.0878, 0.9558], ["O", 0.8939, 0.9332, 0.3281], ["Sc", 0.0787, 0.9278, 0.3638], ["N", 0.334, 0.4165, 0.6262], ["Sc", 0.1459, 0.4449, 0.5819], ["N", 0.8316, 0.3083, 0.3422], ["O", 0.1683, 0.5401, 0.0569], ["O", 0.5853, 0.2539, 0.158], ["O", 0.0727, 0.5567, 0.7017], ["O", 0.7091, 0.8954, 0.5113], ["Sc", 0.3925, 0.2355, 0.6254], ["Sm", 0.4867, 0.849, 0.127], ["Sc", 0.4406, 0.0036, 0.8122], ["N", 0.2435, 0.0196, 0.3581], ["N", 0.198, 0.5985, 0.4933], ["O", 0.4688, 0.0413, 0.1764], ["Sc", 0.1472, 0.1316, 0.2359], ["Sc", 0.9601, 0.5709, 0.1109], ["Sc", 0.3693, 0.6018, 0.6309], ["O", 0.0936, 0.9379, 0.5426], ["Sc", 0.6379, 0.5085, 0.5904], ["Sc", 0.012, 0.337, 0.3758], ["N", 0.3397, 0.7753, 0.544], ["N", 0.8385, 0.6531, 0.2537], ["N", 0.297, 0.9084, 0.736], ["N", 0.0193, 0.0676, 0.7345], ["O", 0.6312, 0.458, 0.2901], ["Sc", 0.8297, 0.3014, 0.5817], ["O", 0.823, 0.2546, 0.7535], ["O", 0.3227, 0.7621, 0.0593], ["Sc", 0.9318, 0.7651, 0.8918], ["Sc", 0.5159, 0.5926, 0.2861], ["O", 0.547, 0.6311, 0.6953], ["O", 0.4716, 0.987, 0.4652], ["O", 0.8243, 0.114, 0.1646], ["Sc", 0.6251, 0.2942, 0.3655], ["Sc", 0.357, 0.4237, 0.4281], ["O", 0.6278, 0.4191, 0.8669], ["Sc", 0.8929, 0.6132, 0.6046], ["O", 0.9592, 0.5775, 0.9231], ["N", 0.6494, 0.3268, 0.5496], ["Sc", 0.5739, 0.6814, 0.8729], ["O", 0.8178, 0.118, 0.5345], ["O", 0.9532, 0.5007, 0.468], ["O", 0.9617, 0.7468, 0.4835], ["O", 0.0226, 0.3031, 0.5634], ["Sc", 0.6297, 0.0571, 0.5207], ["Sc", 0.3994, 0.1026, 0.3302], ["O", 0.8845, 0.9479, 0.9509], ["Sm", 0.8401, 0.4224, 0.8678], ["O", 0.1436, 0.7642, 0.2973], ["N", 0.4117, 0.4101, 0.0081], ["Sm", 0.8825, 0.942, 0.6276], ["Sm", 0.1381, 0.8138, 0.0939], ["Sc", 0.7949, 0.5093, 0.3533], ["O", 0.3139, 0.0598, 0.9292], ["Sc", 0.0501, 0.6258, 0.3796], ["Sc", 0.3176, 0.7846, 0.8732], ["N", 0.5121, 0.8484, 0.8914], ["Sm", 0.6363, 0.206, 0.7889], ["O", 0.8032, 0.4821, 0.6738], ["O", 0.9146, 0.2531, 0.9663], ["O", 0.0669, 0.9851, 0.1652], ["Sc", 0.3003, 0.7015, 0.3784], ["O", 0.0531, 0.2849, 0.1924], ["Sc", 0.0846, 0.1337, 0.5679], ["Sc", 0.2008, 0.4082, 0.2032], ["O", 0.7401, 0.7358, 0.9154], ["Sc", 0.9006, 0.1121, 0.8532], ["N", 0.6981, 0.8934, 0.1196], ["Sc", 0.1362, 0.5827, 0.8751], ["O", 0.8226, 0.4505, 0.0809], ["N", 0.3475, 0.5295, 0.256], ["O", 0.7529, 0.0209, 0.7712], ["Sc", 0.8845, 0.9446, 0.1348], ["O", 0.9462, 0.7572, 0.0816], ["O", 0.028, 0.1357, 0.3804], ["Sc", 0.4327, 0.4272, 0.8323], ["O", 0.1928, 0.3667, 0.3919], ["O", 0.4401, 0.2583, 0.4255], ["O", 0.5258, 0.0906, 0.6685], ["N", 0.125, 0.7636, 0.8806], ["Sm", 0.4102, 0.2028, 0.0356], ["O", 0.6547, 0.1124, 0.3474], ["N", 0.5618, 0.6381, 0.0903], ["Sc", 0.6925, 0.9279, 0.9209], ["O", 0.2888, 0.2285, 0.1938], ["O", 0.4736, 0.5665, 0.4735], ["Sc", 0.8103, 0.7786, 0.3881], ["O", 0.4367, 0.2519, 0.8086], ["O", 0.0449, 0.4989, 0.2521], ["N", 0.2531, 0.1308, 0.6347], ["Sc", 0.194, 0.0458, 0.791], ["O", 0.4737, 0.7627, 0.3175], ["Sm", 0.5442, 0.7785, 0.5127], ["Sc", 0.3515, 0.5731, 0.0605], ["O", 0.916, 0.7612, 0.7128]]}, "run_times": ["r²SCAN and HSE06 on the channel's crystal in our DFT code (8 atoms): 8 s on 16 vCPUs (Intel Xeon).", "melt, quench and vibrations of the glass with PET-MAD, 6 runs (106 atoms): 2,243 to 2,583 s each on 4 vCPUs (AMD EPYC).", "r²SCAN relaxation of the glass in our DFT code, 6 runs (106 atoms): 162 to 880 s each on 16 vCPUs (AMD EPYC, Intel Xeon).", "levels of the glass in our DFT code, once with HSE06 and twice with dielectric-dependent PBE0, 6 runs (106 atoms): 302 to 674 s each on 16 vCPUs (AMD EPYC, Intel Xeon).", "melt and quench of the insulator on the channel with PET-MAD, 10 runs (282 atoms): 1,189 to 2,084 s each on 16 vCPUs (AMD EPYC).", "r²SCAN relaxation of the stack in our DFT code, 10 runs (378 atoms): 289 to 754 s each on 16 vCPUs (AMD EPYC, Intel Xeon)."]}